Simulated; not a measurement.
{"formula": "Mg2TiO4", "space_group": "P4_122", "property": "refractive index and optical absorption", "method": {"name": "r²SCAN by independent particles, moved to HSE06's gap, without excitons, local fields, phonons or spin–orbit coupling", "program": "dft", "known_error": "In our tests on 54 crystals with direct gaps over 1.2 eV, it missed the refractive index measured below the gap by 3% on average, while Abbe numbers were about a quarter too high, and absorption near the edge was often only half the measured."}, "notes": ["The onsets share the error of HSE06's gap. In our tests on 35 oxides of early transition metals to which it gave over 4 eV, HSE06's gap was always wider than the measured one, mostly an edge of absorption, by 1.0 eV on average.", "The remaining notes are on the crystal's structure and ground state.", "In a wide-gap oxide of Ti, V, Nb, Ta, Mo or W, the gap in r²SCAN is typically 0 to 15% below the measured edge of absorption, by our tests."], "values": {"refractive_index_at_long_wavelengths": 1.92, "electronic_permittivity": 3.7, "refractive_index_at_589_nm": 1.97, "refractive_index_at_589_nm_by_polarisation": {"across c": 1.97, "along c": 1.96}, "birefringence_at_long_wavelengths": 0.003, "birefringence_at_589_nm": 0.003, "abbe_number": 31, "onset_of_direct_absorption_at_1_per_μm_eV": 5.36, "onset_above_band_gap_eV": 0.12, "onset_of_direct_absorption_at_10_per_μm_eV": 5.48, "direct_absorption_at_589_nm_per_μm": 0, "efficiency_of_an_ideal_solar_cell_0.5_μm_thick_by_direct_absorption_percent": 0.0}, "measured": ["Measured on Mg2TiO4 (cubic, Fd-3m): refractive index 1.959 (at 589 nm)."], "structure": {"cell": {"a": 5.978, "c": 8.395}, "sites": [["Mg", "4a", 0, 0.2484, 0], ["Mg", "4c", 0.2521, 0.2521, 0.375], ["Ti", "4b", 0.5, 0.2365, 0], ["O", "8d", 0.0265, 0.2627, 0.7523], ["O", "8d", 0.2607, 0.4831, 0.9834]], "relaxed_in": "r²SCAN", "starting_structure": "a calculated one from the Materials Cloud three-dimensional crystals database, as copied in the data set Massive Atomic Diversity"}, "ground_state": {"method": "r²SCAN", "program": "dft", "energy_above_hull_meV_per_atom": 5, "magnetic_order": "none"}, "notes_on_the_results": {"notes": ["Every transition is moved up by 1.26 eV, which makes the least direct gap 5.23 eV, as in HSE06. That is also its band gap.", "The transition across r²SCAN's least direct gap, at Γ, is weak: its Kane energy 2|p|²/m is 0.03 eV, as a mean over polarisations (0.00 across c and 0.08 along c). The first transition at that point whose mean Kane energy is 1 eV or more lies 0.54 eV higher.", "Some polarisation reaches 1 per μm at 5.30 eV, and at 5.40 eV all of them do, a spread of 0.09 eV. By axis, it is first reached at 5.40 eV across c and 5.30 eV along c.", "Up to 12 eV, the mean ε₂, smoothed, has peaks of 5.1 at 6.0 eV and 8.3 at 8.7 eV."]}, "run_times": {"this_property": ["HSE06 single point (28 atoms, 32 k-points): 30 s on 16 vCPUs (AMD EPYC).", "r²SCAN single point with independent-particle optics, 2 runs (28 atoms, 64 k-points): 28 s (1 k-point for the optics, 64 empty bands) and 12 min (91 empty bands) on 4 vCPUs (AMD EPYC).", "Together these used 56 vCPU-minutes."]}}